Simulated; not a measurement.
{"fragment": "cyclo[C(CH2)CHCHCHCH]", "formula": "C6H6", "face": "PtSi(011)", "about": "Part of a network of reactions for the thermal atomic layer deposition of PtSi on itself. The slab was cut from the crystal at rev-vdW-DF2's lattice (a = 5.657, b = 3.626, c = 5.967 Å), and is 8.2 Å thick, with its lowest 50% of atoms held and Si outermost. In rev-vdW-DF2 it had the lowest surface energy of 37 endings of 9 low-index faces that aren't polar, each in its smallest cell, at chemical potentials midway between those of the film's equilibria with its two neighbouring solids. In rev-vdW-DF2's tests of this slab with Cl, CO and an adatom, a finer k-mesh than the energies' moved an energy of adsorption by up to 0.02 eV (1.4%), and more held layers by 0.11 eV (9.7%), where the percentages are of those energies' mean size.", "method": "Plane-wave PAW DFT. rev-vdW-DF2 made the structures and vibrations, from starts that learned potentials proposed, and r²SCAN+rVV10, optB88-vdW and RPBE are single points on those structures. optB88-vdW is close kin to rev-vdW-DF2, so their agreement shows little, and RPBE has no dispersion, so it binds large fragments too weakly. A star marks what is adsorbed. Each fragment is alone in its cell on a clean face, where a film that grows is crowded and rough. Energies are electronic, with no zero-point energy unless they say so. The slab is Pt48Si48, with its lowest 48 atoms held, in a cell of 1.58 nm² by 25 Å, with a dipole correction. Its k-mesh is 2×2 shifted for structures and 2×2 shifted for energies, which are extrapolated from a Gaussian smearing of 0.2 eV. Each energy had a search for lower electronic states. rev-vdW-DF2's also tested for a magnet, and the other methods have spin only where it found one. Free molecules and solids were relaxed in rev-vdW-DF2 too, in cells and meshes of their own, and each method has one cutoff for them and the slab. Atoms count as bonded within 1.22 times the sum of their covalent radii plus 0.1 Å, and hollows of different stacking aren't told apart. Wavenumbers are with the slab held still, so by the reduced mass the stretch of a bond to one of its atoms is too low, by up to about half where that atom is much the lighter.", "search": "The learned potential PET-MAD relaxed 112 starts, which were made by docking it at random sites. It then tried 96 changes to the lowest. Another learned potential relaxed 144 more starts. DFT relaxed 5 of the proposed structures.", "known_errors": ["Against 9 binding energies of H, O and small molecules on Ru, Rh and Ir, derived from measurements, the mean absolute error was 0.33 eV (29% of the mean size) in rev-vdW-DF2, 0.49 (43%) in r²SCAN+rVV10, 0.33 (29%) in optB88-vdW and 0.29 (25%) in RPBE. In rev-vdW-DF2, all of them were too strong. RPBE's error is mostly that of NH₃ and two alkanes, which it binds too weakly or not at all. In rev-vdW-DF2, 7 differences between them of over 0.2 eV (0.61 on average) were 25% off, and 100% had the right sign. So rev-vdW-DF2 missed our pass mark (0.2 eV and 25%, with differences under 50% off and 85% right in sign). Trends between faces are barely tested. No measured case had a halogen, a precursor or a large ligand, or was on Mo or a compound.", "A random 75 early fragments were searched again, about three times as hard and from another seed. In rev-vdW-DF2 that found a state over 0.1 eV lower (3% of a mean formation energy) in 6 of them, by at most 0.8 eV. The larger ones among them had had about 50 to 65 starts on PET-MAD, where later ones have 112."], "first_starts_that_became_something_else_on_PET-MAD": {"cyclo[C(CH2)CH2CCHCH]*": 1}, "adsorption_energy_eV": {"reaction": "cyclo[C(CH2)CHCHCHCH](g) → cyclo[C(CH2)CHCHCHCH]*", "rev-vdW-DF2": -2.81, "r²SCAN+rVV10": -3.29, "optB88-vdW": -2.76, "RPBE": -1.64, "range": "1.65 eV, 63% of their mean size (0.53 eV without RPBE)", "signs": "agree"}, "formation_energy_eV": {"reaction": "6 CH4(g) → cyclo[C(CH2)CHCHCHCH]* + 9 H2(g)", "rev-vdW-DF2": 5.03, "r²SCAN+rVV10": 5.55, "optB88-vdW": 5.01, "RPBE": 6.79, "range": "1.78 eV, 32% of their mean size (0.54 eV without RPBE)", "signs": "agree"}, "desorption": {"about": "Whole, by detailed balance with an ideal gas, assuming that every collision sticks with no barrier, on 15 sites a nm². It may react sooner. The adsorbate's atoms vibrate harmonically on a rigid slab, with imaginary modes and those under 50 cm⁻¹ raised to that, which understates the entropy of what is loosely bound.", "°C": [200, 300, 400], "rev-vdW-DF2_zero_point_change_on_adsorbing_eV": 0.06, "free_energy_of_adsorption_at_10_Pa_eV": {"rev-vdW-DF2": [-1.38, -1.1, -0.81], "r²SCAN+rVV10": [-1.86, -1.57, -1.29], "optB88-vdW": [-1.33, -1.05, -0.76], "RPBE": [-0.21, 0.07, 0.36]}, "log10_rate_constant_per_s": {"rev-vdW-DF2": [-10.8, -5.7, -2.2], "r²SCAN+rVV10": [-15.8, -9.9, -5.8], "optB88-vdW": [-10.3, -5.3, -1.8], "RPBE": [1.7, 4.6, 6.6], "range": [17.5, 14.5, 12.4], "range_without_RPBE": [5.5, 4.6, 4.0]}}, "in_rev-vdW-DF2": {"bonded": "C to 1 Si (×2)", "bonds_to_the_slab_Å": {"C1–Si(s)": [1.93], "C7–Si(s)": [1.98]}, "own_bonds_Å": {"C1–C4": 1.48, "C4–C5": 1.38, "C5–C7": 1.47, "C7–C9": 1.47, "C4–C11": 1.45, "C9–C11": 1.38}, "bader_charge_e": -1.06, "bader_charges_e": {"C1": -0.6, "C4": -0.03, "C5": -0.08, "C7": -0.54, "C9": -0.06, "C11": -0.06}, "work_function_eV": {"clean": 5.07, "with_it": 4.73}, "largest_move_of_a_slab_atom_Å": 0.08, "wavenumbers_cm-1": "71 104 126 163 274 314 348 518 603 639 660 729 752 796 816 879 884 914 979 992 1034 1062 1072 1199 1221 1279 1364 1392 1409 1512 2956 3020 3055 3106 3126 3134", "poses_and_their_eV_above_it_on_the_structures_mesh": [["C to 1 Si (×2)", 0.0], ["C to 1 Si (×2)", 0.03], ["C to 1 Si (×3)", 0.52]], "structure_Å": "C1 0.00 0.00 1.85; H2 -0.87 -0.54 2.27; H3 0.93 -0.52 2.13; C4 0.02 1.45 2.16; C5 1.15 2.26 2.19; H6 2.18 1.91 2.24; C7 0.74 3.64 1.92; H8 1.29 4.51 2.29; C9 -0.73 3.62 1.91; H10 -1.36 4.50 1.78; C11 -1.14 2.30 1.99; H12 -2.17 1.95 1.96; Si(s) -0.18 0.03 -0.06; Si(s) 1.01 3.51 -0.03"}, "run_times": ["a search for a fragment's poses with the learned potential PET-MAD (108 atoms): 910 s on 16 vCPUs (Intel Xeon).", "relaxations with a learned potential, and not DFT (108 atoms): 21 s on one shared H100.", "rev-vdW-DF2 relaxation of a slab, 6 runs (96 to 108 atoms): 43 to 336 s each on 16 vCPUs (AMD EPYC, Intel Xeon).", "rev-vdW-DF2 single point on a slab, with a search for lower electronic states, 3 runs (96 to 108 atoms): 25 to 401 s each on 16 vCPUs (AMD EPYC, Intel Xeon).", "r²SCAN+rVV10 single point on a slab, with a search for lower electronic states, 2 runs (96 to 108 atoms): 137 to 186 s each on 16 vCPUs (AMD EPYC).", "optB88-vdW single point on a slab, with a search for lower electronic states, 2 runs (96 to 108 atoms): 40 to 42 s each on 16 vCPUs (AMD EPYC).", "RPBE single point on a slab, with a search for lower electronic states, 2 runs (96 to 108 atoms): 25 to 60 s each on 16 vCPUs (AMD EPYC, Intel Xeon).", "rev-vdW-DF2 force constants of an adsorbate by finite differences in the DFT code, 2 runs (108 atoms): 1,059 to 1,124 s each on 16 vCPUs (AMD EPYC)."]}